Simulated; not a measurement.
{"formula": "YCuC", "space_group": "C2/m", "property": "optical response and colour of a metal", "method": {"name": "r²SCAN", "program": "dft", "known_error": "In our tests on 21 metals, its reflectance near 633 nm missed the measured one by 4 percentage points in the median, but by 19 to 28 in copper, TiN and AuAl₂, and in an earlier test by 38 in VN."}, "notes": ["The spectrum is that of independent particles, without local fields or spin–orbit coupling. The free electrons' damping isn't calculated, but taken as 0.1 eV. The transitions between bands are smeared by 0.1 eV, and their lifetimes, which would smooth peaks and dips, are left out.", "A reflectance is a flat surface's at normal incidence, and the colour is that of its mirror reflection in daylight. They and ε are means over polarisations. The film is free-standing and has that mean ε, and the sunlight is AM1.5G. The sphere is far smaller than the wavelength, and a value for a range is a mean over photon energy.", "r²SCAN puts the filled d bands of Cu too high, so any transitions from them begin too low, in a true metal by some tenths of an eV.", "The lowest plasmon is taken as the first energy at which ε₁ rises through zero with an ε₂ under 2, or under 5 if that zero is sharp. The strongest peak of energy loss can lie far higher. Over 8 eV ε₁ often grazes zero, so the plasmon can be many eV wide, and another zero could have counted. Its energy hasn't been tested against measurement."], "structure": {"cell": {"a": 8.03, "b": 3.683, "c": 6.396, "beta": 104.09}, "sites": [["Y", "4i", 0.1113, 0, 0.2974], ["Cu", "4i", 0.3591, 0, 0.06], ["C", "4i", 0.4188, 0, 0.4356]], "relaxed_in": "r²SCAN", "starting_structure": "a calculated one from the Alexandria database"}, "values": {"unscreened_plasma_energy_of_free_electrons_eV": 3.82, "least_unscreened_plasma_energy_over_polarisations_eV": 3.23, "polarisation_of_plasmon_and_onset": "in the direction in which the crystal conducts best", "lowest_plasmon_eV": 13.89, "interband_onset_eV": null, "reflectance_percent": {"450 nm": 44, "550 nm": 46, "633 nm": 49, "650 nm": 49}, "permittivity_at_633_nm": {"ε1": -0.74, "ε2": 13}, "interband_ε2": {"0.5 eV": 37, "0.75 eV": 31, "1 eV": 22, "1.25 eV": 18, "1.5 eV": 16, "2 eV": 13, "3 eV": 9.7, "5 eV": 6.4}, "plasmonic_quality_−ε1/ε2_at_633_nm": 0.06, "colour_CIELAB": {"L*": 74, "a*": 2, "b*": 2, "C*": 3}, "sunlight_absorbed_by_an_opaque_piece_percent": 47, "daylight_through_a_10_nm_film_percent": 35, "width_of_hyperbolic_range_eV": 0.0, "absorption_of_a_small_sphere_in_water_um2_per_um3": {"400 to 700 nm": 21, "700 to 1350 nm": 7.8}, "mean_interband_ε2_from_800_to_2500_nm": 24}, "ground_state": {"method": "r²SCAN", "program": "dft", "energy_above_hull_meV_per_atom": 72, "magnetic_order": "none"}, "notes_on_the_results": {"notes": ["The free electrons' plasma energy is 3.82 eV (4.3 along b, 3.9 at 49° from c and 3.2 at 35° from a). The plasmon is given for light polarised in the direction in which the crystal conducts best. That polarisation's ε₁ first rises through zero at 3.75 eV, but with an ε₂ of 4.8 that is too damped to count as a plasmon. With such a loss a zero counts only if its width is under a fifth of its energy, and this one's width is more than that energy. The lowest zero that is sharp, or has little loss, is the plasmon at 13.89 eV.", "For light polarised in the direction in which the crystal conducts best, the ε₂ of the transitions between bands is already over 1 at 0.3 eV, the lowest energy that is looked at, so no onset is given. A clear window, in which it stays under 1 just above the plasmon, is looked for only where the plasmon lies under 5 eV.", "At 633 nm, by axis, ε is −5.0 + 17i at 28° from a, −2.9 + 11i along b and 5.7 + 12i at 14° from c. Depending on the polarisation, the reflectance runs from 40 to 57%, a contrast of 17 points.", "The absorption of a small sphere of it in water has no strong, clear peak between 0.5 and 5 eV, but rises to 58 μm² per μm³ by 5 eV. The sphere's plasmon needs ε₁ near −3.5 and a small ε₂.", "From 1.15 eV to 4.16 eV, ε₁ is negative for one polarisation and positive for another, and that is the widest of several such stretches. But to count as hyperbolic it has to be larger in size than ε₂ in both, and no such range is 0.05 eV wide. Within that stretch it comes nearest at 1.61 eV, where ε is −5.4 + 13i along b and 5.4 + 13i at 37° from c."]}, "run_times": {"this_property": ["r²SCAN single point with independent-particle optics (6 atoms, 720 k-points, 180-point k-mesh for the optics, 74 bands, k·p interpolation between the k-points): 50 s on 4 vCPUs (AMD EPYC)."]}}